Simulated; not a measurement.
{"formula": "YFe2P2", "space_group": "I4/mmm", "property": "Bader charges", "method": {"name": "r²SCAN, with Bader's analysis of the density", "program": "our DFT code", "known_error": "In our tests on over 100 crystals, our DFT code's and VASP's mean charges of an element differed by 0.01 e in the median, and by about 0.3 e at most, in perchlorates, where our DFT code's match a calculation with all the electrons."}, "notes": ["A Bader charge is not an oxidation state: in a salt it's usually smaller, and in an alloy it also counts how the atoms share the space.", "Our own script averages the atoms' charges, and gives any maximum of the density on a bond between two like atoms of a non-metal or metalloid to those atoms.", "Electrons between the atoms, as in an electride, count as an atom's unless the density has a maximum there.", "The remaining notes are on the crystal's structure and ground state.", "r²SCAN puts the magnetic metals Cr, Fe and Co too low in energy beside many of their compounds, so one that has been made can seem unstable, most of all where that element is among its competing phases.", "In square sheets of Fe in tetrahedra, r²SCAN gives moments that are too large, and often a gap. Real crystals with such sheets are mostly metals, with smaller moments or, as in FeSe and LiFeAs, no magnetic order.", "r²SCAN can give a metal moments that are too large, or that the real one lacks, and can choose the wrong order."], "structure": {"cell": {"a": 3.815, "c": 9.559}, "sites": [["Y", "2a", 0, 0, 0], ["Fe", "4d", 0, 0.5, 0.25], ["P", "4e", 0, 0, 0.3658]], "relaxed_in": "r²SCAN", "starting_structure": "a calculated one, made by putting other elements into a structure from the Materials Project or the Crystallography Open Database and relaxing it with the learned potential PET-OMat"}, "values": {"mean_charges_e": {"Y": 1.72, "Fe": 0.1, "P": -0.96}, "mean_basin_volumes_Å3": {"Y": 13.9, "Fe": 11.2, "P": 16.7}}, "ground_state": {"method": "r²SCAN", "program": "our DFT code", "energy_above_hull_meV_per_atom": 53, "magnetic_order": "antiferromagnetic"}, "run_times": {"this_property": ["Our DFT code, r²SCAN single point with Bader charges (10 atoms, 648 k-points, spin-polarised): 38 s on 4 vCPUs (AMD EPYC)."]}}